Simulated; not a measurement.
{"formula": "Ba4Fe2WMoO12", "space_group": "C2", "property": "altermagnetism and spin splitting", "method": {"name": "r²SCAN+U (U = 2.5 eV on Fe, 3 eV on W and 2.7 eV on Mo)", "program": "dft", "known_error": "Its classing of a given order agreed with a second analysis for all 137 antiferromagnets in our tests, so it is as sure as the calculated order and structure."}, "notes": ["In the calculated order, spins are opposed in half of the Fe–Fe pairs at 5.73 Å and in half at 5.78 Å. The real crystal's pattern can be another.", "The values leave out spin–orbit coupling.", "The remaining notes are on the crystal's structure and ground state.", "In our tests on oxides, the gap in r²SCAN with a U missed measured ones by 0.5 eV on average, and was about as often too wide as too narrow.", "r²SCAN+U can choose the wrong magnetic order, or give one to a crystal that really has none.", "With a U, an order of the d orbitals can distort a crystal far more than it really does."], "structure": {"cell": {"a": 10.036, "b": 5.736, "c": 10.038, "beta": 110.34}, "sites": [["Ba", "4c", 0.1253, 0, 0.3761], ["Ba", "4c", 0.1248, 0.4944, 0.874], ["Fe", "4c", 0.2499, 0.4974, 0.2505], ["W", "2a", 0, 0.9923, 0], ["Mo", "2b", 0, 0.5016, 0.5], ["O", "4c", 0.1164, 0.5069, 0.3829], ["O", "4c", 0.1167, 0.988, 0.8831], ["O", "4c", 0.1185, 0.2245, 0.1185], ["O", "4c", 0.1187, 0.2706, 0.6182], ["O", "4c", 0.1201, 0.747, 0.6195], ["O", "4c", 0.1199, 0.7485, 0.1195]], "relaxed_in": "r²SCAN+U (U = 2.5 eV on Fe, 3 eV on W and 2.7 eV on Mo)", "starting_structure": "a calculated one from the Alexandria database"}, "values": {"is_altermagnet": false, "largest_spin_moment_within_a_sphere_μB": 3.48, "best_other_order_less_best_altermagnet_meV_per_magnetic_atom": -7.8}, "ground_state": {"method": "r²SCAN+U", "program": "dft", "energy_above_hull_meV_per_atom": 0, "magnetic_order": "antiferromagnetic"}, "notes_on_the_results": {"notes": ["It isn't an altermagnet, since a translation takes one spin's atoms to the other's, which makes the two spins' bands the same at every k-point. Of the orders that were searched, the best altermagnet lies 7.8 meV per Fe higher. That compares the best order of each sort on the structure and k-points of the search's rougher runs, and so leaves out what each gains by relaxing. The two oppose about the same shares of the near pairs of spins, so a list of orders by those shares may show them as one.", "The remaining notes are on the crystal's structure and ground state.", "The crystal's relaxation began in space group R-3m with 20 atoms in the primitive cell, and didn't keep that symmetry."]}}